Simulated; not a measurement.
{"formula": "EuSc2O4", "space_group": "Fd-3m", "property": "electric field gradients and quadrupole couplings", "method": {"name": "r²SCAN", "program": "dft", "known_error": "In our tests on 74 crystals, none a known magnet or with a U, 83 quadrupole couplings lay typically 10% from the measured ones, but small ones can be far off, and in four salts with nearly degenerate d orbitals Fe's Mössbauer splittings were mostly 1.6 to 3 times too large."}, "notes": ["The gradients are for atoms at rest. Vzz is the tensor's principal value of largest size. A coupling is the size of eQVzz/h, for the isotope's tabulated quadrupole moment Q (Stone, IAEA, INDC(NDS)-0833, 2021).", "Spin–orbit coupling is left out, which can move the gradients at and beside Eu. In our tests it moved some heavy elements' by next to nothing, and Bi's in Bi₂Se₃ by over half.", "The gradients are those of the magnetic state, whose order, uneven filling of the orbitals or slight distortion can give a site a gradient or an asymmetry that the structure's symmetry forbids. Where it makes a site's atoms differ, the largest is given. An NQR line leaves out the hyperfine field of that order, which would split it.", "The remaining notes are on the crystal's structure and ground state.", "r²SCAN can make the volume of a compound of divalent Eu 5% too small.", "r²SCAN puts europium's filled 4f states too high, so the real gap may be much wider than r²SCAN's.", "r²SCAN can choose the wrong magnetic order, or give one to a crystal that really has none."], "caution": "The crystal's structure or ground state is in some doubt; see the notes after the results.", "structure": {"origin_choice": 2, "cell": {"a": 9.21}, "sites": [["Eu", "8a", 0.125, 0.125, 0.125], ["Sc", "16d", 0.5, 0.5, 0.5], ["O", "32e", 0.2689, 0.2689, 0.2689]], "relaxed_in": "r²SCAN", "starting_structure": "a calculated one from the Open Quantum Materials Database"}, "values": {"sites": {"Eu": {"Vzz_1e21_V_per_m2": 0.0}, "Sc": {"Vzz_1e21_V_per_m2": -4.03, "asymmetry": 0.0, "Vzz_axis": "along ⟨111⟩", "isotope": "45Sc", "quadrupole_coupling_size_MHz": 21.5, "highest_NQR_line_MHz": 4.6}, "O": {"Vzz_1e21_V_per_m2": -2.49, "asymmetry": 0.0, "isotope": "17O", "quadrupole_coupling_size_MHz": 1.54, "highest_NQR_line_MHz": 0.462}}}, "ground_state": {"method": "r²SCAN", "program": "dft", "energy_above_hull_meV_per_atom": 45, "magnetic_order": "antiferromagnetic"}, "notes_on_the_results": {"notes": ["Among the atoms of Sc, Vzz lies along 4 different directions.", "The remaining notes are on the crystal's structure and ground state.", "The crystal lies 45 meV per atom above another structure of this formula, one built by analogy with a form of EuY₂O₄, in space group Pnma."]}, "run_times": {"this_property": ["r²SCAN single point with electric field gradients (14 atoms, 6×6×6 k-mesh, spin-polarised): 74 s on 4 vCPUs (Intel Xeon)."]}}